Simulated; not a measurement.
{"formula": "Mo3Al", "space_group": "Pm-3n", "property": "Raman spectrum", "method": {"name": "harmonic modes at Γ, from force constants by perturbation theory in r²SCAN", "program": "The DFT code, with our own scripts for the modes and their symmetries", "known_error": "In our tests on 8 metals, half of 23 measured Raman lines were met within 2.1%, but three were 13 to 15% off."}, "notes": ["The lines' areas aren't calculated.", "The k-points can move a metal's low modes far: in our tests a denser mesh raised one by half in one metal, and made a large imaginary one real in another."], "caution": "Some of these results are doubtful; see the notes after them.", "values": {"lines_allowed_by_symmetry": 2, "strongest_line_cm-1": null, "strongest_line_percent_of_area": null, "strongest_line_efficiency_1e-9_per_cm_per_sr": null, "total_efficiency_1e-9_per_cm_per_sr": null, "lines": [{"frequency_cm-1": 213, "symmetry": "T2g", "kinetic_energy_and_motion": "Mo 100%"}, {"frequency_cm-1": 284, "symmetry": "Eg", "kinetic_energy_and_motion": "Mo 100%"}], "optical_modes_by_where_symmetry_allows_them": {"Raman": "Eg + T2g", "infrared": "2T1u", "neither Raman nor infrared": "A2g + T1g + 2T2u"}}, "structure": {"cell": {"a": 4.946}, "sites": [["Mo", "6c", 0.25, 0, 0.5], ["Al", "2a", 0, 0, 0]], "relaxed_in": "r²SCAN", "starting_structure": "a calculated one from the Materials Project"}, "ground_state": {"method": "r²SCAN", "program": "dft", "energy_above_hull_meV_per_atom": 0, "magnetic_order": "none"}, "notes_on_the_results": {"notes": ["In r²SCAN the crystal has no gap, so any laser would be in resonance.", "A separate calculation of its harmonic spectrum, by frozen waves, found no imaginary mode at its own wavevectors."]}, "run_times": {"this_property": ["r²SCAN DFPT Γ-point phonons with their ground state (8 atoms, 686 k-points): 62 s on 16 vCPUs (AMD EPYC)."]}}